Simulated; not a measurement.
{"formula": "Sc3VC3", "space_group": "Cmcm", "property": "electric field gradients and quadrupole couplings", "method": {"name": "r²SCAN", "program": "dft", "known_error": "In our tests on 74 crystals, none a known magnet or with a U, 83 quadrupole couplings lay typically 10% from the measured ones, but small ones can be far off, and in four salts with nearly degenerate d orbitals Fe's Mössbauer splittings were mostly 1.6 to 3 times too large."}, "notes": ["The gradients are for atoms at rest. Vzz is the tensor's principal value of largest size. A coupling is the size of eQVzz/h, for the isotope's tabulated quadrupole moment Q (Stone, IAEA, INDC(NDS)-0833, 2021). A site's number counts its element's sites in the structure's order.", "The gradients are those of the magnetic state, whose order, uneven filling of the orbitals or slight distortion can give a site a gradient or an asymmetry that the structure's symmetry forbids. Where it makes a site's atoms differ, the largest is given. An NQR line leaves out the hyperfine field of that order, which would split it.", "The remaining notes are on the crystal's structure and ground state.", "r²SCAN can give a metal moments that are too large, or that the real one lacks, and can choose the wrong order."], "caution": "Some of these results are doubtful; see the notes after them.", "values": {"sites": {"Sc1": {"Vzz_1e21_V_per_m2": 1.98, "asymmetry": 0.02, "isotope": "45Sc", "quadrupole_coupling_size_MHz": 10.5, "highest_NQR_line_MHz": 2.26}, "Sc2": {"Vzz_1e21_V_per_m2": 2.62, "asymmetry": 0.95, "isotope": "45Sc", "quadrupole_coupling_size_MHz": 13.9, "highest_NQR_line_MHz": 2.69}, "V": {"Vzz_1e21_V_per_m2": -12.6, "asymmetry": 0.86, "Vzz_axis": "along a", "isotope": "51V", "quadrupole_coupling_size_MHz": 15.9, "highest_NQR_line_MHz": 3.13}, "C1": {"Vzz_1e21_V_per_m2": 1.44, "asymmetry": 0.91}, "C2": {"Vzz_1e21_V_per_m2": -1.48, "asymmetry": 0.35}}}, "structure": {"cell": {"a": 8.481, "b": 9.69, "c": 4.696}, "sites": [["Sc", "4c", 0, 0.1108, 0.25], ["Sc", "8g", 0.2287, 0.3808, 0.25], ["V", "4c", 0, 0.682, 0.25], ["C", "4c", 0, 0.8748, 0.25], ["C", "8g", 0.2157, 0.621, 0.25]], "relaxed_in": "r²SCAN", "starting_structure": "a calculated one from the Alexandria database"}, "ground_state": {"method": "r²SCAN", "program": "dft", "energy_above_hull_meV_per_atom": 63, "magnetic_order": "antiferromagnetic", "kind_of_order_is_decided_in_this_method": false}, "notes_on_the_results": {"notes": ["By Löwdin's projections, V's d orbitals hold 3.74 electrons, and dxy + dx²−y² − (dxz + dyz)/2 − dz² is −0.09, with z along the axis of Vzz. These counts move charge from anions to cations, so they compare only between sites with like neighbours, and to about 0.03 electron. A positive imbalance makes Vzz more positive, but uneven p orbitals, which aren't counted, often outweigh it.", "At Sc1, Sc2, C1 and C2, a coarser mesh of k-points may change the gradient by up to a quarter, or by 0.04 × 10²¹ V/m² where it is small.", "Where the asymmetry is near 1, Vzz's sign and axis say little.", "The remaining notes are on the crystal's structure and ground state.", "The magnetic order is undecided, since the lowest states are too close to rank with confidence."]}, "run_times": {"this_property": ["r²SCAN single point with electric field gradients, 2 runs (28 atoms, spin-polarised): 32 s (144 k-points) and 58 s (270 k-points) on 16 vCPUs (AMD EPYC).", "r²SCAN single point (28 atoms, 256 k-points, spin-polarised): 95 s on 16 vCPUs (Intel Xeon).", "Together these used 49 vCPU-minutes."]}}